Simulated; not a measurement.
{"subject": "A step of wet etching: the Si–C bond of SiF₃–CH(SiH₃)₂, attacked in water by HF, with 3 further water molecules", "context": "The cluster is a free molecule that stands for one site of SiC or SiCO, with no lattice to hold it. The etchant is met in dilute HF. Clusters and etchants are crossed systematically, so this needn't be a workable etch, and one step's rate isn't a film's etch rate.", "cluster_smiles": "F[Si:1](F)(F)[CH:2]([SiH3])[SiH3]", "etchant_smiles": "[FH:3]", "numbered_atoms": "1 is the centre, 2 leaves it, and 3 or an atom like it attacks. Protons on N, O, S and halogens are free to move, so the names are of the starting forms.", "total_charge": 0, "method": {"search": "A learned potential (OrbMol-v2), with a correction for the solvent that we fitted to DFT, searched at random for the complexes, intermediates and saddles, with protons passing directly or by way of the other molecules. It kept only paths on which the named etchant breaks the named bond, though a water may bind the centre too, and which leave the cluster's other bonds whole. So an attack by another of the molecules, on another bond or on a capping group may be faster. Most of that search ran on a quicker network that we taught to copy the potential, which then refined the lowest. All structures are closed shells, so no path by way of radicals, or of the solid's own electrons and holes, was searched.", "structures_and_vibrations": "B3LYP-D4 in PySCF, in a C-PCM continuum of water with SMD's radii (but at least 2 Å for metals), then converged the lowest candidates, followed each saddle downhill to both its ends by relaxations in short steps, and gave the vibrations, by differences of its forces. Its basis is def2-SVP on H to F, and def2-TZVP on heavier atoms without the main groups' f functions, with diffuse functions on N, chalcogens and halogens. Every structure, vibration and energy here is from DFT or beyond. ", "energies": "Final energies are single points by PySCF, in the def2-TZVPD basis with density fitting, in SMD's continuum of water at 25 °C, with SMD18's radii for Br and I and at least 2 Å for each metal. Elements past Kr have def2's scalar-relativistic core potentials, and there is no other relativity, no spin–orbit coupling and no counterpoise correction. The second continuum is C-PCM, with 1.2 times the van der Waals radii (1.32 Å for H, and at least 2.4 Å for metals) and no surface tensions. The values in a vacuum are on the same structures. There most ions with two or more negative charges don't bind their last electrons, which only the basis holds in. CCSD(T) is a composite estimate of its basis limit in a vacuum, with ωB97M-V's solvation energy added: Hartree–Fock in quadruple zeta, MP2's correlation extrapolated from triple and quadruple zeta (both by PySCF), and Psi4's DLPNO-CCSD(T) less its local MP2 in triple zeta, with its normal cut-offs, but for a tight one on pairs and looser ones on triples. The bases are jun-cc-pV(n+d)Z for H, B to F and Al to Cl, cc-pwCVnZ for the d block, and aug-cc-pwCVnZ less its highest diffuse shell for the heavier p block, with core potentials from Cu on. The d block's outer cores and the heavier p block's d shells are correlated, and other cores are frozen. On 14 small reactions of ours, the local approximation was 0.014 eV (0.6% of their mean size) from canonical CCSD(T) on average, and at most 0.04 eV (3%), and bound every complex a little too weakly.", "charges_and_bond_orders": "Charges, Wiberg's bond orders (both in intrinsic atomic orbitals) and frontier levels are ωB97M-V's in SMD. Atoms are numbered by their lines in that point's own structure, and angles are in degrees.", "free_energies": "A free energy adds to each method's energy the zero-point and thermal terms of a rigid rotor and harmonic oscillator, with Grimme's free-rotor entropy for soft modes, at 1 mol/L. Each state is the lowest arrangement that was found for it, with no symmetry number or entropy of conformers, so values are for one bond. Changes of conformer and of hydrogen bonds, the moves of protons away from an intermediate's centre or within the reactants' and products' complexes, and a metal's uptake of water are all taken to be fast.", "barriers_and_rates": "The barrier is the largest rise in free energy along the path, from the separate reactants, their complex, or any intermediate that is reached before that rise's top. B3LYP-D4, with estimated thermal terms, judges which minima off the path are so reached. But where such a minimum seemed deep enough to raise the barrier, and its way in lay within about 30 kJ/mol of that top, ωB97M-V at 25 °C settles it for all methods. Every method's barrier is along the path that is lowest by ωB97M-V, which needn't be its own lowest. Rates are Eyring's, with no tunnelling or recrossing. The continuum is that of pure water at 25 °C at every temperature, which is a rough stand-in for a hot or concentrated bath, and its own entropy is counted in the energy. Bringing molecules together costs a gas's entropy here, so a barrier from the separate reactants probably grows too fast with temperature, by roughly 15 kJ/mol in 100 K, and these rates give no reliable activation energy."}, "known_errors": "These calculations missed their check against measurements, in every method. On 31 measured rates of molecules in water, ωB97M-V's barriers are 13 kJ/mol (17%) off on average, which is over a hundredfold in rate. It orders 49 of 53 clearly different pairs of molecules' rates rightly, but its differences are about as far off as the measured ones are large. Against 19 etch rates of Si, Ge and their compounds, each taken as one site's barrier, it's 27 kJ/mol (30%) off, and orders only 16 of 21 clear pairs rightly, so it doesn't predict selectivities. Its 22 activation energies are 30 kJ/mol (51%) too low on average. No molecule tested an oxidation, fluoride's attack on Si, or any bond of Si or Ge but Si–O, and nothing tested HfO₂, ZrO₂, a low-k film or any III–V compound but AlN. In our own tests, three new searches in place of the one, with an earlier and less thorough way of following them up, moved 102 barriers by 4 kJ/mol (6%) on average, 13 of them by over 10, and by at most 26. Converging and vibrating the structures again in a triple-zeta basis on every atom moved 21 smaller cases' barriers by 1.2 kJ/mol (1.4%) on average, and by at most 4. The forces leave out the grid's response. Adding it, on a finer grid, moved 34 structures' free energies by 0.3 kJ/mol on average (0.4% of a typical barrier), and by at most 3.", "separate_reactants": {"about": "The zero of every level is the cluster alone at 1 mol/L, and the etchant together with its waters at 1 mol/L, each in the continuum.", "cluster": {"centre": "Si2", "centre's_charge": 2.03, "centre's_neighbours": [{"atoms": "Si2–C5", "group": "CH(Si)(Si), which leaves", "length_ang": 1.813, "bond_order": 0.82, "charge": -1.34}, {"atoms": "Si2–F1", "group": "F", "length_ang": 1.596, "bond_order": 0.66, "charge": -0.57, "hydrogen_bonds_accepted": 0, "angle_from_the_leaving_atom": 113}, {"atoms": "Si2–F3", "group": "F", "length_ang": 1.597, "bond_order": 0.66, "charge": -0.57, "hydrogen_bonds_accepted": 0, "angle_from_the_leaving_atom": 114}, {"atoms": "Si2–F4", "group": "F", "length_ang": 1.598, "bond_order": 0.65, "charge": -0.57, "hydrogen_bonds_accepted": 0, "angle_from_the_leaving_atom": 113}], "highest_filled_eV": -11.212, "lowest_empty_eV": 0.813}, "etchant_with_its_waters": {"molecules": "HF + 3 H₂O", "highest_filled_eV": -11.694}}, "mechanism": "associative: the centre takes a new group, and the bond breaks afterwards", "lowest_path_found": [{"point": "the reactants' complex", "molecules": "Si₃CH₇F₃ + HF + 3 H₂O", "free_energy_at_25_C_kJ_per_mol": {"ωB97M-V": 28.2, "PBE0-D3(BJ)": 30.3, "r²SCAN-D4": 27.0, "LC-ωPBE-D3(BJ)": 29.6, "CCSD(T)": 32.6, "ωB97M-V in C-PCM": 36.0}, "energy_without_thermal_terms_by_ωB97M-V_kJ_per_mol": -24.0, "centre": "Si2", "centre's_charge": 2.02, "centre's_neighbours": [{"atoms": "Si2–C5", "group": "CH(Si)(Si), which leaves", "length_ang": 1.812, "bond_order": 0.82, "charge": -1.32}, {"atoms": "Si2–F1", "group": "F", "length_ang": 1.597, "bond_order": 0.66, "charge": -0.57, "hydrogen_bonds_accepted": 0, "angle_from_the_leaving_atom": 114}, {"atoms": "Si2–F3", "group": "F", "length_ang": 1.595, "bond_order": 0.66, "charge": -0.56, "hydrogen_bonds_accepted": 0, "angle_from_the_leaving_atom": 115}, {"atoms": "Si2–F4", "group": "F", "length_ang": 1.601, "bond_order": 0.65, "charge": -0.57, "hydrogen_bonds_accepted": 0, "angle_from_the_leaving_atom": 112}]}, {"point": "saddle 1", "what": "Between the two ends of its descents, Si2–F8 forms and H19 moves from F8 to O10.", "unstable_mode_per_cm": "170i", "that_mode_mostly_changes": ["Si2–F8", "F8–H19", "O10–H19"], "free_energy_at_25_C_kJ_per_mol": {"ωB97M-V": 29.6, "PBE0-D3(BJ)": 34.8, "r²SCAN-D4": 28.3, "LC-ωPBE-D3(BJ)": 32.8, "CCSD(T)": 40.6, "ωB97M-V in C-PCM": 39.7}, "energy_without_thermal_terms_by_ωB97M-V_kJ_per_mol": -19.7, "centre": "Si2", "centre's_charge": 1.99, "centre's_neighbours": [{"atoms": "Si2–C5", "group": "CH(Si)(Si), which leaves", "length_ang": 1.828, "bond_order": 0.81, "charge": -1.32}, {"atoms": "Si2–F1", "group": "F", "length_ang": 1.6, "bond_order": 0.66, "charge": -0.57, "hydrogen_bonds_accepted": 0, "angle_from_the_leaving_atom": 120}, {"atoms": "Si2–F3", "group": "F", "length_ang": 1.608, "bond_order": 0.63, "charge": -0.56, "hydrogen_bonds_accepted": 1, "angle_from_the_leaving_atom": 119}, {"atoms": "Si2–F4", "group": "F", "length_ang": 1.625, "bond_order": 0.61, "charge": -0.6, "hydrogen_bonds_accepted": 0, "angle_from_the_leaving_atom": 105}, {"atoms": "Si2–F8", "group": "F", "length_ang": 2.416, "bond_order": 0.14, "charge": -0.61, "hydrogen_bonds_accepted": 1, "angle_from_the_leaving_atom": 82}], "other_changing_bonds": [{"atoms": "F8–H19", "length_ang": 1.173, "bond_order": 0.38}, {"atoms": "O10–H19", "length_ang": 1.175, "bond_order": 0.45}]}, {"point": "intermediate 1", "what": "an adduct", "molecules": "Si₃CH₇F₄⁻ + H₃O⁺ + 2 H₂O", "free_energy_at_25_C_kJ_per_mol": {"ωB97M-V": 7.1, "PBE0-D3(BJ)": 11.2, "r²SCAN-D4": 5.6, "LC-ωPBE-D3(BJ)": 8.4, "CCSD(T)": 18.5, "ωB97M-V in C-PCM": 24.1}, "energy_without_thermal_terms_by_ωB97M-V_kJ_per_mol": -52.7, "centre": "Si2", "centre's_charge": 1.96, "centre's_neighbours": [{"atoms": "Si2–C5", "group": "CH(Si)(Si), which leaves", "length_ang": 1.864, "bond_order": 0.74, "charge": -1.31}, {"atoms": "Si2–F1", "group": "F", "length_ang": 1.691, "bond_order": 0.53, "charge": -0.64, "hydrogen_bonds_accepted": 0, "angle_from_the_leaving_atom": 95}, {"atoms": "Si2–F3", "group": "F", "length_ang": 1.654, "bond_order": 0.58, "charge": -0.58, "hydrogen_bonds_accepted": 1, "angle_from_the_leaving_atom": 121}, {"atoms": "Si2–F4", "group": "F", "length_ang": 1.636, "bond_order": 0.61, "charge": -0.59, "hydrogen_bonds_accepted": 0, "angle_from_the_leaving_atom": 122}, {"atoms": "Si2–F8", "group": "F", "length_ang": 1.767, "bond_order": 0.43, "charge": -0.6, "hydrogen_bonds_accepted": 1, "angle_from_the_leaving_atom": 92}]}, {"point": "saddle 2", "what": "Between the two ends of its descents, Si2–O10 forms, Si2–C5 breaks, H20 moves from O9 to O10 and H22 moves from O10 to C5.", "unstable_mode_per_cm": "1079i", "that_mode_mostly_changes": ["O10–H22", "C5–H22"], "free_energy_at_25_C_kJ_per_mol": {"ωB97M-V": 148.4, "PBE0-D3(BJ)": 148.3, "r²SCAN-D4": 135.8, "LC-ωPBE-D3(BJ)": 148.8, "CCSD(T)": 161.9, "ωB97M-V in C-PCM": 155.8}, "energy_without_thermal_terms_by_ωB97M-V_kJ_per_mol": 94.7, "centre": "Si2", "centre's_charge": 2.02, "centre's_neighbours": [{"atoms": "Si2–C5", "group": "CH₂(Si)(Si), which leaves", "length_ang": 2.004, "bond_order": 0.49, "charge": -1.26}, {"atoms": "Si2–F1", "group": "F", "length_ang": 1.669, "bond_order": 0.55, "charge": -0.62, "hydrogen_bonds_accepted": 0, "angle_from_the_leaving_atom": 88}, {"atoms": "Si2–F3", "group": "F", "length_ang": 1.628, "bond_order": 0.62, "charge": -0.58, "hydrogen_bonds_accepted": 0, "angle_from_the_leaving_atom": 129}, {"atoms": "Si2–F4", "group": "F", "length_ang": 1.691, "bond_order": 0.51, "charge": -0.59, "hydrogen_bonds_accepted": 1, "angle_from_the_leaving_atom": 88}, {"atoms": "Si2–F8", "group": "F", "length_ang": 1.622, "bond_order": 0.62, "charge": -0.59, "hydrogen_bonds_accepted": 0, "angle_from_the_leaving_atom": 115}, {"atoms": "Si2–O10", "group": "OH₂", "length_ang": 3.092, "bond_order": 0, "charge": -0.69, "hydrogen_bonds_accepted": 1, "angle_from_the_leaving_atom": 58}], "other_changing_bonds": [{"atoms": "C5–H22", "length_ang": 1.314, "bond_order": 0.47}, {"atoms": "O10–H22", "length_ang": 1.353, "bond_order": 0.29}]}, {"point": "the products' complex", "molecules": "SiH₂OF₄ + Si₂CH₈ + 2 H₂O", "free_energy_at_25_C_kJ_per_mol": {"ωB97M-V": -68.1, "PBE0-D3(BJ)": -56.8, "r²SCAN-D4": -73.3, "LC-ωPBE-D3(BJ)": -62.7, "CCSD(T)": -65.3, "ωB97M-V in C-PCM": -61.6}, "energy_without_thermal_terms_by_ωB97M-V_kJ_per_mol": -115.0, "centre": "Si2", "centre's_charge": 2.08, "centre's_neighbours": [{"atoms": "Si2–C5", "group": "CH₂(Si)(Si), which leaves", "length_ang": 4.054, "bond_order": 0, "charge": -1.08}, {"atoms": "Si2–F1", "group": "F", "length_ang": 1.669, "bond_order": 0.54, "charge": -0.64, "hydrogen_bonds_accepted": 0}, {"atoms": "Si2–F3", "group": "F", "length_ang": 1.669, "bond_order": 0.54, "charge": -0.64, "hydrogen_bonds_accepted": 0}, {"atoms": "Si2–F4", "group": "F", "length_ang": 1.625, "bond_order": 0.61, "charge": -0.59, "hydrogen_bonds_accepted": 0}, {"atoms": "Si2–F8", "group": "F", "length_ang": 1.626, "bond_order": 0.61, "charge": -0.59, "hydrogen_bonds_accepted": 0}, {"atoms": "Si2–O9", "group": "OH₂", "length_ang": 1.714, "bond_order": 0.58, "charge": -0.73, "hydrogen_bonds_accepted": 0}], "imaginary_modes_counted_as_real_per_cm": ["11i"]}], "barrier": {"at_25_C_kJ_per_mol": {"ωB97M-V": 148.4, "PBE0-D3(BJ)": 148.3, "r²SCAN-D4": 135.8, "LC-ωPBE-D3(BJ)": 148.8, "CCSD(T)": 161.9, "ωB97M-V in C-PCM": 155.8}, "range_over_the_methods_kJ_per_mol": 26.1, "that_range_as_percent_of_ωB97M-V's_barrier": 18, "by_ωB97M-V_it_runs": "from the separate reactants to saddle 2", "its_parts_by_ωB97M-V_kJ_per_mol": {"energy_in_a_vacuum": 105.2, "the_continuum": -10.4, "zero_point_energy": -1.4, "thermal_enthalpy": -0.8, "minus_T_times_entropy": 55.9}, "the_same_rise_by_the_structures'_B3LYP-D4_kJ_per_mol": 164.8}, "rates": [{"celsius": 25, "barrier_by_ωB97M-V_kJ_per_mol": 148.4, "log10_of_the_rate_per_second_with_1_mol_per_L_of_etchant": {"ωB97M-V": -13.2, "PBE0-D3(BJ)": -13.2, "r²SCAN-D4": -11.0, "LC-ωPBE-D3(BJ)": -13.3, "CCSD(T)": -15.6, "ωB97M-V in C-PCM": -14.5}, "log10_of_the_dilute_rate_constant_from_the_separate_reactants_by_ωB97M-V_L_per_mol_s": -13.2}, {"celsius": 80, "barrier_by_ωB97M-V_kJ_per_mol": 158.9, "log10_of_the_rate_per_second_with_1_mol_per_L_of_etchant": {"ωB97M-V": -10.6, "PBE0-D3(BJ)": -10.6, "r²SCAN-D4": -8.8, "LC-ωPBE-D3(BJ)": -10.7, "CCSD(T)": -12.6, "ωB97M-V in C-PCM": -11.7}}], "another_path": {"mechanism": "associative: the centre takes a new group, and the bond breaks afterwards", "points": ["the reactants' complex", {"point": "saddle 3", "what": "Between the two ends of its descents, Si2–F8 forms, Si2–O10 forms and H22 moves from F8 to O11.", "unstable_mode_per_cm": "147i", "that_mode_mostly_changes": ["Si2–F8", "O11–H22"], "free_energy_at_25_C_kJ_per_mol": {"ωB97M-V": 65.6, "PBE0-D3(BJ)": 78.9, "r²SCAN-D4": 64.7, "LC-ωPBE-D3(BJ)": 71.6, "CCSD(T)": 81.1, "ωB97M-V in C-PCM": 75.9}, "energy_without_thermal_terms_by_ωB97M-V_kJ_per_mol": 4.1, "centre": "Si2", "centre's_charge": 1.91, "centre's_neighbours": [{"atoms": "Si2–C5", "group": "CH(Si)(Si), which leaves", "length_ang": 1.877, "bond_order": 0.72, "charge": -1.3}, {"atoms": "Si2–F1", "group": "F", "length_ang": 1.656, "bond_order": 0.56, "charge": -0.61, "hydrogen_bonds_accepted": 0, "angle_from_the_leaving_atom": 102}, {"atoms": "Si2–F3", "group": "F", "length_ang": 1.67, "bond_order": 0.55, "charge": -0.59, "hydrogen_bonds_accepted": 1, "angle_from_the_leaving_atom": 101}, {"atoms": "Si2–F4", "group": "F", "length_ang": 1.655, "bond_order": 0.56, "charge": -0.61, "hydrogen_bonds_accepted": 0, "angle_from_the_leaving_atom": 101}, {"atoms": "Si2–F8", "group": "FH", "length_ang": 2.27, "bond_order": 0.19, "charge": -0.54, "hydrogen_bonds_accepted": 0, "angle_from_the_leaving_atom": 176}, {"atoms": "Si2–O10", "group": "OH₂", "length_ang": 1.938, "bond_order": 0.37, "charge": -0.66, "hydrogen_bonds_accepted": 0, "angle_from_the_leaving_atom": 98}], "other_changing_bonds": [{"atoms": "F8–H22", "length_ang": 1.082, "bond_order": 0.47}, {"atoms": "O11–H22", "length_ang": 1.284, "bond_order": 0.35}]}, {"point": "intermediate 2", "what": "an adduct", "molecules": "Si₃CH₉OF₄⁻ + H₃O⁺ + H₂O", "free_energy_at_25_C_kJ_per_mol": {"ωB97M-V": 40.6, "PBE0-D3(BJ)": 54.6, "r²SCAN-D4": 39.0, "LC-ωPBE-D3(BJ)": 46.2, "CCSD(T)": 57.5, "ωB97M-V in C-PCM": 61.7}, "energy_without_thermal_terms_by_ωB97M-V_kJ_per_mol": -28.7, "centre": "Si2", "centre's_charge": 1.89, "centre's_neighbours": [{"atoms": "Si2–C5", "group": "CH(Si)(Si), which leaves", "length_ang": 1.906, "bond_order": 0.69, "charge": -1.28}, {"atoms": "Si2–F1", "group": "F", "length_ang": 1.69, "bond_order": 0.52, "charge": -0.63, "hydrogen_bonds_accepted": 0, "angle_from_the_leaving_atom": 98}, {"atoms": "Si2–F3", "group": "F", "length_ang": 1.745, "bond_order": 0.46, "charge": -0.59, "hydrogen_bonds_accepted": 1, "angle_from_the_leaving_atom": 95}, {"atoms": "Si2–F4", "group": "F", "length_ang": 1.686, "bond_order": 0.52, "charge": -0.63, "hydrogen_bonds_accepted": 0, "angle_from_the_leaving_atom": 100}, {"atoms": "Si2–F8", "group": "F", "length_ang": 1.717, "bond_order": 0.49, "charge": -0.61, "hydrogen_bonds_accepted": 1, "angle_from_the_leaving_atom": 97}, {"atoms": "Si2–O10", "group": "OH₂", "length_ang": 2.084, "bond_order": 0.3, "charge": -0.67, "hydrogen_bonds_accepted": 0, "angle_from_the_leaving_atom": 177}]}, {"point": "saddle 4", "what": "Between the two ends of its descents, Si2–C5 breaks and H24 moves from O11 to C5.", "unstable_mode_per_cm": "791i", "that_mode_mostly_changes": ["C5–H24", "O11–H24"], "free_energy_at_25_C_kJ_per_mol": {"ωB97M-V": 149.3, "PBE0-D3(BJ)": 158.0, "r²SCAN-D4": 138.1, "LC-ωPBE-D3(BJ)": 158.3, "CCSD(T)": 165.7, "ωB97M-V in C-PCM": 163.6}, "energy_without_thermal_terms_by_ωB97M-V_kJ_per_mol": 85.6, "centre": "Si2", "centre's_charge": 1.98, "centre's_neighbours": [{"atoms": "Si2–C5", "group": "CH(Si)(Si), which leaves", "length_ang": 2.377, "bond_order": 0.3, "charge": -1.32}, {"atoms": "Si2–F1", "group": "F", "length_ang": 1.661, "bond_order": 0.56, "charge": -0.62, "hydrogen_bonds_accepted": 0, "angle_from_the_leaving_atom": 86}, {"atoms": "Si2–F3", "group": "F", "length_ang": 1.662, "bond_order": 0.54, "charge": -0.62, "hydrogen_bonds_accepted": 0, "angle_from_the_leaving_atom": 89}, {"atoms": "Si2–F4", "group": "F", "length_ang": 1.665, "bond_order": 0.54, "charge": -0.62, "hydrogen_bonds_accepted": 0, "angle_from_the_leaving_atom": 85}, {"atoms": "Si2–F8", "group": "F", "length_ang": 1.664, "bond_order": 0.56, "charge": -0.63, "hydrogen_bonds_accepted": 0, "angle_from_the_leaving_atom": 177}, {"atoms": "Si2–O10", "group": "OH₂", "length_ang": 1.883, "bond_order": 0.4, "charge": -0.68, "hydrogen_bonds_accepted": 0, "angle_from_the_leaving_atom": 88}], "other_changing_bonds": [{"atoms": "C5–H24", "length_ang": 1.526, "bond_order": 0.3}, {"atoms": "O11–H24", "length_ang": 1.159, "bond_order": 0.49}]}, "the products' complex"], "barrier_at_25_C_kJ_per_mol": {"ωB97M-V": 149.3, "PBE0-D3(BJ)": 158.0, "r²SCAN-D4": 138.1, "LC-ωPBE-D3(BJ)": 158.3, "CCSD(T)": 165.7, "ωB97M-V in C-PCM": 163.6}}, "other_minima": [{"point": "intermediate 3", "what": "an adduct", "molecules": "Si₃CH₉OF₃ + HF + 2 H₂O", "free_energy_at_25_C_kJ_per_mol": {"ωB97M-V": 35.3, "PBE0-D3(BJ)": 39.3, "r²SCAN-D4": 34.9, "LC-ωPBE-D3(BJ)": 36.1, "CCSD(T)": 42.4, "ωB97M-V in C-PCM": 41.5}, "energy_without_thermal_terms_by_ωB97M-V_kJ_per_mol": -25.4, "centre": "Si2", "centre's_charge": 1.93, "centre's_neighbours": [{"atoms": "Si2–C5", "group": "CH(Si)(Si), which leaves", "length_ang": 1.854, "bond_order": 0.76, "charge": -1.31}, {"atoms": "Si2–F1", "group": "F", "length_ang": 1.63, "bond_order": 0.61, "charge": -0.59, "hydrogen_bonds_accepted": 0, "angle_from_the_leaving_atom": 123}, {"atoms": "Si2–F3", "group": "F", "length_ang": 1.677, "bond_order": 0.54, "charge": -0.62, "hydrogen_bonds_accepted": 0, "angle_from_the_leaving_atom": 96}, {"atoms": "Si2–F4", "group": "F", "length_ang": 1.629, "bond_order": 0.62, "charge": -0.59, "hydrogen_bonds_accepted": 0, "angle_from_the_leaving_atom": 121}, {"atoms": "Si2–O10", "group": "OH₂", "length_ang": 1.944, "bond_order": 0.38, "charge": -0.7, "hydrogen_bonds_accepted": 0, "angle_from_the_leaving_atom": 90}]}], "net_reaction": {"about": "That bond's reaction with the neutral reagent, between separate molecules in the continuum with no explicit water, each at 1 mol/L but for water, which is pure. Against eight measured equilibria, ωB97M-V's net reactions are 28 kJ/mol (109%) too favourable for the four in which HF replaces a borate's OH, and 6 (47%) off on average for the rest. Against the NBS tables (Wagman et al., J. Phys. Chem. Ref. Data 11, Suppl. 2, 1982), ωB97M-V in SMD hydrates a lone HF 14 kJ/mol (43%) too weakly, and a water 4 kJ/mol (16%) too strongly, which by itself makes the side with HF too high.", "smiles": "F + F[Si](F)(F)C([SiH3])[SiH3] >> F[Si](F)(F)F + [SiH3]C[SiH3]", "free_energy_at_25_C_kJ_per_mol": {"ωB97M-V": -94.7, "PBE0-D3(BJ)": -88.4, "r²SCAN-D4": -102.7, "LC-ωPBE-D3(BJ)": -84.6, "CCSD(T)": -99.7, "ωB97M-V in C-PCM": -97.0}, "energy_without_thermal_terms_by_ωB97M-V_kJ_per_mol": -87.6}, "other_saddles_or_held_points": {"about": "These are the structures' own B3LYP-D4 energies, with no thermal terms, above the reactants' complex. None is on the paths above.", "list": [{"between": ["the reactants' complex", "intermediate 3"], "is_a_saddle": true, "energy_kJ_per_mol": 9.4, "changing_bonds_ang": ["Si–O 2.36"]}, {"between": ["the products' complex", "intermediate 3"], "is_a_saddle": true, "energy_kJ_per_mol": 153.7, "changing_bonds_ang": ["Si–C 2.08", "Si–F 2.02", "C–H 1.36", "F–H 1.18"]}]}, "starts_in_the_search": 8281, "series": ["SiF₃ bound to a bridging C, in which what changes is the group that leaves", "SiF₃–CH(SiH₃)₂ with each etchant"], "structures_ang": {"the separate cluster": ["F -2.246 0.383 -1.869", "Si -1.217 0.992 -0.812", "F -0.746 2.385 -1.434", "F -2.096 1.377 0.466", "C 0.151 -0.126 -0.408", "Si 1.601 0.713 0.488", "Si -0.382 -1.702 0.511", "H 0.547 -0.469 -1.385", "H 2.512 -0.337 1.004", "H 1.081 1.512 1.625", "H 2.333 1.600 -0.446", "H 0.677 -2.722 0.339", "H -0.549 -1.396 1.952", "H -1.665 -2.212 -0.031"], "the reactants' complex": ["F 2.445 -0.672 1.647", "Si 1.402 0.520 1.847", "F 0.484 0.099 3.081", "F 2.277 1.743 2.395", "C 0.494 0.961 0.341", "Si -0.821 2.310 0.564", "Si 1.595 1.337 -1.158", "F -0.215 -2.336 1.320", "O -1.198 -1.005 -2.062", "O -2.460 -0.935 0.398", "O 0.666 -2.541 -0.915", "H -0.070 0.052 0.070", "H -0.162 3.640 0.593", "H -1.750 2.253 -0.587", "H -1.571 2.118 1.828", "H 0.748 1.876 -2.248", "H 2.616 2.348 -0.793", "H 2.271 0.100 -1.614", "H 0.199 -2.436 0.387", "H -1.765 -0.947 -1.254", "H -1.740 -1.462 -2.723", "H -1.766 -1.446 0.862", "H -3.259 -1.478 0.470", "H 1.540 -2.128 -1.000", "H 0.039 -1.972 -1.447"], "saddle 1": ["F -1.677 -1.573 -2.621", "Si -1.858 -0.649 -1.328", "F -1.542 0.887 -1.686", "F -3.480 -0.562 -1.286", "C -1.385 -1.289 0.317", "Si 0.044 -2.527 0.402", "Si -1.159 0.065 1.621", "F 0.538 -0.663 -1.643", "O 3.005 0.604 1.337", "O 1.893 1.150 -1.025", "O 0.161 3.159 -0.812", "H -2.281 -1.841 0.661", "H -0.274 -3.453 1.522", "H 1.330 -1.872 0.737", "H 0.180 -3.341 -0.827", "H -2.394 0.879 1.735", "H -0.027 0.950 1.273", "H -0.882 -0.584 2.927", "H 1.212 0.241 -1.323", "H 2.680 1.195 2.034", "H 2.683 -0.276 1.595", "H 2.296 0.973 -0.125", "H 1.295 1.948 -0.929", "H 0.294 3.871 -1.458", "H -0.652 2.709 -1.099"], "intermediate 1": ["F -1.539 3.101 0.783", "Si -0.182 2.102 0.640", "F -0.646 1.324 2.025", "F 0.799 3.401 0.807", "C -0.646 1.433 -1.037", "Si -1.750 -0.082 -0.916", "Si 0.804 1.138 -2.194", "F 1.278 1.109 0.699", "O 1.519 -1.334 1.470", "O 1.385 -2.902 -0.553", "O -0.578 -1.344 2.924", "H -1.290 2.189 -1.521", "H -1.089 -1.175 -0.164", "H -2.070 -0.588 -2.277", "H -3.025 0.251 -0.231", "H 0.313 1.137 -3.598", "H 1.837 2.199 -2.076", "H 1.450 -0.177 -1.952", "H 1.480 -0.393 1.129", "H 1.440 -1.964 0.660", "H -1.294 -1.898 2.575", "H 1.471 -2.357 -1.354", "H 0.504 -3.305 -0.625", "H 0.676 -1.439 2.056", "H -0.848 -0.425 2.731"], "saddle 2": ["F -1.739 0.756 -2.237", "Si -1.266 -0.592 -1.375", "F -2.558 -0.441 -0.396", "F -0.726 -1.885 -0.429", "C 0.557 0.223 -1.204", "Si 1.348 1.976 -1.478", "Si 1.858 -0.916 -0.412", "F -1.466 -1.570 -2.653", "O -0.598 0.365 2.946", "O -0.660 1.633 0.685", "O -0.983 -2.253 2.328", "H 0.544 0.078 -2.306", "H 0.299 2.941 -1.864", "H 2.023 2.384 -0.229", "H 2.341 1.823 -2.563", "H 3.183 -0.258 -0.569", "H 1.585 -1.059 1.034", "H 1.915 -2.228 -1.090", "H -1.873 -2.565 2.551", "H -0.643 1.132 1.572", "H -0.731 -0.603 2.771", "H -0.163 0.896 -0.334", "H -1.566 1.952 0.546", "H 0.280 0.435 3.353", "H -0.961 -2.224 1.352"], "the products' complex": ["F -1.130 0.724 -1.064", "Si -0.816 0.064 0.437", "F -0.610 -0.556 1.972", "F 0.511 0.987 0.598", "C 2.493 -0.719 -1.770", "Si 3.606 0.692 -1.245", "Si 2.609 -2.279 -0.742", "F -0.643 -1.415 -0.217", "O -2.354 0.629 0.939", "O -4.030 1.915 -0.442", "O -3.423 0.314 3.204", "H 2.735 -0.973 -2.818", "H 3.514 0.945 0.217", "H 5.024 0.372 -1.558", "H 3.251 1.949 -1.955", "H 2.259 -2.009 0.676", "H 1.706 -3.340 -1.258", "H 3.999 -2.810 -0.771", "H -3.681 2.772 -0.739", "H -3.009 1.156 0.329", "H -2.869 0.651 3.928", "H -4.277 1.448 -1.258", "H -2.749 0.475 1.888", "H 1.449 -0.368 -1.762", "H -3.565 -0.624 3.413"], "saddle 3": ["F 0.142 -0.632 1.950", "Si 0.151 -0.074 0.390", "F -1.049 1.045 0.703", "F 0.733 0.799 -0.890", "C -0.813 -1.414 -0.502", "Si -1.985 -2.361 0.614", "Si 0.186 -2.574 -1.584", "F 1.435 1.467 1.453", "O -1.026 3.557 -0.496", "O 1.891 -0.924 0.329", "O 1.416 3.636 0.511", "H -1.467 -0.870 -1.211", "H -2.828 -1.451 1.432", "H -2.900 -3.205 -0.202", "H -1.249 -3.269 1.530", "H 1.152 -1.845 -2.444", "H -0.728 -3.332 -2.482", "H 0.934 -3.572 -0.777", "H -1.665 4.160 -0.085", "H 2.597 -0.479 -0.171", "H -1.225 2.676 -0.123", "H 1.450 2.453 1.006", "H 2.270 -1.233 1.171", "H 0.510 3.722 0.083", "H 2.066 3.717 -0.206"], "intermediate 2": ["F 0.629 -2.003 1.461", "Si -0.477 -0.891 0.831", "F -1.817 0.187 0.536", "F -1.431 -2.153 0.246", "C 0.467 -0.431 -0.760", "Si -0.321 -1.074 -2.325", "Si 2.293 -0.814 -0.693", "F 0.194 0.323 1.842", "O -1.501 2.599 -0.210", "O -1.551 -1.281 2.574", "O 0.644 2.823 0.981", "H 0.419 0.670 -0.859", "H 0.349 -0.494 -3.525", "H -0.205 -2.551 -2.451", "H -1.759 -0.712 -2.426", "H 2.570 -2.273 -0.771", "H 2.942 -0.285 0.535", "H 2.999 -0.190 -1.849", "H 1.414 2.874 0.391", "H -1.041 -1.103 3.382", "H -1.706 1.638 0.020", "H -0.533 2.782 0.249", "H -1.831 -2.210 2.637", "H 0.657 1.913 1.361", "H -1.404 2.654 -1.178"], "saddle 4": ["F 2.061 -1.841 1.065", "Si 0.456 -1.426 1.169", "F 0.779 0.045 1.872", "F -0.059 -2.752 0.303", "C 0.751 -0.427 -0.968", "Si -0.594 -0.504 -2.255", "Si 2.288 0.516 -1.459", "F 0.199 -2.173 2.634", "O -1.806 1.488 2.150", "O -1.343 -0.877 1.094", "O -0.126 1.822 0.132", "H 1.149 -1.453 -1.002", "H -1.607 -1.545 -1.945", "H -0.073 -0.798 -3.623", "H -1.313 0.799 -2.354", "H 1.950 1.842 -2.049", "H 3.180 0.770 -0.297", "H 3.092 -0.216 -2.478", "H -2.687 1.893 2.088", "H -2.023 -1.569 1.130", "H -1.482 1.683 3.045", "H -0.760 1.804 0.912", "H -1.637 -0.079 1.620", "H 0.203 0.754 -0.173", "H -0.598 2.244 -0.609"], "intermediate 3": ["F -0.206 -0.172 2.688", "Si -0.810 0.199 1.220", "F -2.357 0.363 1.845", "F -0.727 1.777 0.826", "C -1.251 -1.079 -0.049", "Si -2.882 -0.720 -0.919", "Si -1.249 -2.814 0.684", "F 2.848 1.768 1.735", "O 1.552 0.941 -1.801", "O 1.052 0.083 0.673", "O 3.060 2.783 -0.437", "H -0.475 -1.109 -0.833", "H -3.054 0.731 -1.182", "H -2.896 -1.433 -2.223", "H -4.040 -1.200 -0.123", "H 0.119 -3.206 1.104", "H -1.732 -3.787 -0.330", "H -2.147 -2.884 1.864", "H 1.978 0.320 -2.415", "H 1.223 0.333 -0.280", "H 0.771 1.275 -2.271", "H 2.982 2.224 0.822", "H 1.688 0.626 1.202", "H 2.578 2.168 -1.045", "H 3.977 2.812 -0.756"]}, "run_times": ["search by a learned potential (OrbMol-v2) plus a model of solvation (25 atoms): 740 s on 32 vCPUs (AMD EPYC).", "convergence of saddles, with the descents to their ends, by B3LYP-D4 in C-PCM water, in PySCF, 6 runs (25 atoms): 499 to 1,001 s each on 8 vCPUs (AMD EPYC, Intel Xeon).", "relaxation of the lowest candidates by B3LYP-D4 in C-PCM water, in PySCF, 6 runs (25 atoms): 230 to 644 s each on 8 vCPUs (AMD EPYC, Intel Xeon).", "vibrations by B3LYP-D4 in C-PCM water, in PySCF, 11 runs (14 to 25 atoms): 126 to 1,116 s each on 16 vCPUs (AMD EPYC, Intel Xeon).", "def2-TZVPD single points in PySCF, in four functionals in SMD water, and in ωB97M-V also in C-PCM and a vacuum, 17 runs (2 to 25 atoms): 11 to 924 s each on 4 vCPUs (AMD EPYC, Intel Xeon).", "search by a learned potential (OrbMol-v2) plus a model of solvation, 4 runs (11 to 14 atoms): 22 to 238 s each on 16 vCPUs (AMD EPYC).", "relaxation of the lowest candidates by B3LYP-D4 in C-PCM water, in PySCF, 9 runs (2 to 14 atoms): 12 to 117 s each on 4 vCPUs (AMD EPYC, Intel Xeon).", "vibrations by B3LYP-D4 in C-PCM water, in PySCF, 5 runs (2 to 11 atoms): 7 to 113 s each on 4 vCPUs (AMD EPYC, Intel Xeon).", "search by a learned potential (OrbMol-v2) plus a model of solvation, 2 runs (2 to 5 atoms): 11 to 22 s each on 4 vCPUs (AMD EPYC, Intel Xeon)."]}